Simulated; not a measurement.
{"formula": "MgIn6Sn", "space_group": "P4/mmm", "property": "relaxed structure and formation energy", "method": {"name": "r²SCAN", "program": "dft", "known_error": "On alloys and other crystals with few anions or none in our tests, it missed measured formation enthalpies by 0.05 eV per atom and volumes by 1.5% on average. Its competing phases and elements may have used any of our builds. Put on one zero, their energies agreed within 0.13 meV per atom in nine of ten, but about one magnetic run in fifty ended in another state."}, "notes": ["A learned potential took the relaxation's first steps, and DFT finished it. No distortion of lower symmetry was looked for, except any that an order of spins or orbitals brings, so the crystal may be unstable against one.", "The hull is built from a list of measured and predicted phases of these elements, in the same method. Most of those were relaxed by a learned potential and then loosely by DFT, which in a few left the potential's cell as it was.", "The states at the Fermi level are averaged over about 0.1 eV.", "A label such as In1 counts that element's sites, in the structure's order.", "The formation energy is relative to hcp Mg, tetragonal In and grey Sn.", "Our list of phases has no other structure of this formula, so none was compared.", "r²SCAN puts grey tin, the reference for Sn, about 0.1 eV per atom too far below white tin, the metal (against the real difference in Mehl et al., arXiv:2010.07168). So a metal's formation energy can be about 0.1 eV too high for each Sn atom, as our fit to measured intermetallics also finds, with a wide scatter. That changes its energy above the hull only where elemental Sn is a competing phase."], "structure": {"cell": {"a": 4.608, "c": 9.59}, "sites": [["Mg", "1a", 0, 0, 0], ["In", "1c", 0.5, 0.5, 0], ["In", "1d", 0.5, 0.5, 0.5], ["In", "4i", 0, 0.5, 0.2418], ["Sn", "1b", 0, 0, 0.5]], "relaxed_in": "r²SCAN", "before_relaxation": {"source": "a calculated one from the Alexandria database", "space_group": "P4/mmm", "cell": {"a": 4.838, "c": 8.951}, "sites": [["Mg", "1a", 0, 0, 0], ["In", "1c", 0.5, 0.5, 0], ["In", "1d", 0.5, 0.5, 0.5], ["In", "4i", 0, 0.5, 0.2427], ["Sn", "1b", 0, 0, 0.5]]}}, "values": {"formation_energy_eV_per_atom": 0.0, "energy_above_hull_meV_per_atom": 63, "cohesive_energy_eV_per_atom": 2.42, "band_gap_eV": 0.0, "states_at_fermi_level_per_eV_per_atom": 0.47, "unenhanced_sommerfeld_coefficient_mJ_per_K2_per_mol_of_atoms": 1.11, "density_g_per_cm3": 6.78, "volume_Å3_per_atom": 25.45, "magnetic_order": "none", "formation_energy_with_spin_orbit_eV_per_atom": 0.0, "band_gap_with_spin_orbit_eV": 0.0, "states_at_fermi_level_with_spin_orbit_per_eV_per_atom": 0.47, "dimensions_of_bonding": 3, "is_polar": false, "nearest_neighbours_Å": {"In–In": 3.26, "In–Sn": 3.26, "Mg–In": 3.26}, "neighbours": {"Mg": "12 In (4 at 3.26 and 8 at 3.27 Å) [cuboctahedron]", "In1": "4 Mg at 3.26 Å and 8 In at 3.27 Å [cuboctahedron]", "In2": "4 Sn at 3.26 Å and 8 In at 3.38 Å [cuboctahedron]", "In3": "8 In (4 at 3.26, 2 at 3.27 and 2 at 3.38 Å), 2 Mg at 3.27 Å and 2 Sn at 3.38 Å [cuboctahedron]", "Sn": "12 In (4 at 3.26 and 8 at 3.38 Å) [cuboctahedron]"}, "lowest_mixture_of_other_formulas": [{"formula": "In", "space_group": "Cmce", "share_of_atoms": 0.75, "formation_energy_eV_per_atom": -0.019, "lies_below_the_elements_reference": true, "structure_is_by_analogy": true}, {"formula": "Mg2Sn", "space_group": "Fm-3m", "share_of_atoms": 0.188, "formation_energy_eV_per_atom": -0.26, "structure_is_from": "the Materials Project"}, {"formula": "Sn", "share_of_atoms": 0.062}], "energy_above_that_mixture_meV_per_atom": 63}, "notes_on_the_results": {"notes": ["The values with spin–orbit coupling rest on a further run, with no atom moved. All the others leave it out. The coupling's change in the states at the Fermi level is only rough, above all near a band's edge, since its tetrahedra aren't corrected for the bands' curvature.", "Without a learned potential's first steps, DFT ends in a similar structure, which isn't clearly lower.", "No moments survive from a start with parallel spins."]}, "run_times": {"relaxation_and_ground_state": ["The learned potential PET-MAD, first guess at the structure, which DFT may not use (8 atoms): 9 s on 4 vCPUs (Intel Xeon).", "r²SCAN single point, 6 runs (8 atoms): from 7 s (150 k-points, light settings) to 12 s (192 k-points, spin-polarised, light settings) on 4 vCPUs (AMD EPYC), summing to 58 s.", "r²SCAN relaxation, 5 runs (8 atoms): from 10 s (64 k-points, 4 steps) to 31 s (192 k-points, 11 steps) on 4 vCPUs (AMD EPYC), summing to 1.7 min.", "r²SCAN relaxation, 2 runs (8 atoms): 14 s (432 k-points, 8 steps) and 18 s (400 k-points, 11 steps) on 16 vCPUs (AMD EPYC).", "r²SCAN single point with band energies (8 atoms, 216 k-points, bands at 121 k-points): 8 s on 16 vCPUs (AMD EPYC).", "r²SCAN single point with density of states (8 atoms, 147 k-points, 1,176-point k-mesh for the density of states): 17 s on 4 vCPUs (AMD EPYC).", "r²SCAN+SOC single point with density of states (8 atoms, 147 k-points, 1,176-point k-mesh for the density of states): 21 s on 16 vCPUs (AMD EPYC).", "Together these used 29 vCPU-minutes."]}}